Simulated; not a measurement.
{"material": "amorphous SrO on InAs", "family": "amorphous insulators on silicon, germanium and other cubic channels", "design": {"channel": "InAs", "host": "Sr", "guest": null, "share": 0.1, "nitrogen": 0}, "what": "one periodic stack of amorphous SrO and InAs(001), with two interfaces", "formula": "In48Sr75As40O87", "method": "A stack is periodic, with two abrupt interfaces on InAs(001), and has no native oxide, interlayer, hydrogen or fixed charge. Both of the channel's faces end in In. The insulator has just enough extra anions to take the electrons of the faces' cut bonds. The insulator was melted and quenched between the faces by the learned potential PET-MAD, with every mass set to 25 u, under restraints that keep the channel whole, its back bonds free of anions, the anions apart and the film unpolarised. Then r²SCAN relaxed it for up to about eight steps at one k-point, with the channel's inner planes held, and lined up the two sides by the potentials at their atoms. The insulator's edges are medians over 6 cells of the glass alone, which PET-MAD quenched and r²SCAN relaxed. They are from PBE0 with 1/ε∞ of exact exchange, in one snapshot of PET-MAD's zero-point and 300 K vibrations. The channel's edges are HSE06's at r²SCAN's lattice, with the valence edge raised as spin–orbit coupling raises r²SCAN's. The code is our DFT code, but for the channel's lattice and spin–orbit shift and the glass's ε∞, which are VASP's.", "check_against_measurements": {"summary": "This method failed its check, against internal photoemission from one group on 12 channels and photoemission from seven groups on silicon. Between channels, a change in the insulator's conduction edge over the channel's valence edge was 0.68 eV off (root mean square), where 0.5 was allowed and predicting no change gives 0.70. A change of insulator was 0.69 eV off for electrons, against 0.64, and 0.87 for holes, against 0.92. Without silica, both were about twice as far off as predicting no change. Against internal photoemission, the conduction edges of insulators other than silica lay 0.5 eV too low on silicon, on average, and 0.5 eV too high on germanium. Barriers for holes were 0.7 eV too high on average, and Al₂O₃'s and HfO₂'s on silicon 0.9 to 2.3 eV too high. Nine of the alloy channels weren't compared, SiGe among them. The channel's gap, which the barrier for electrons subtracts, is unchecked, as are the density, the permittivity and the bonds.", "properties": {}}, "caveats": ["The potential feels no long-range field, and it sets where the ions near the interface end up, and so the interface's dipole. Melting eight pairs again in r²SCAN moved their mean barriers by up to 0.7 eV, and the standard errors leave that out.", "A stack has a gap if r²SCAN gives it over 0.3 eV at its one k-point. The others are averaged in, and the mean is unsound if they are the majority.", "By our own rule, a cell is partly crystallised if its cations' strongest Bragg peak is over half a perfect crystal's. Glassy ones have 0.15 to 0.4 of it, and some lie between.", "The hybrid's gaps of these glasses can miss those of real films by about 2 eV either way. Silica's is 9.9 eV against a measured 8.9 (Afanas'ev and Stesmans, 2000)."], "this_stack": {"electron_barrier_ev": 2.451, "hole_barrier_ev": 1.438, "r2scan_gap_at_one_k_point_ev": 1.143}, "mean_of_all_stacks": {"electron_barrier_ev": 2.475, "hole_barrier_ev": 1.414, "percent_with_a_gap": 90.0}, "partly_crystallised": false, "strongest_bragg_peak_of_the_cations": 0.231, "mean_atom_of_the_channel_faces": {"bonds_to_insulator_anions": 2.125, "bonds_to_insulator_cations": 0.062, "bonds_along_the_face": 0.0, "share_with_under_four_bonds": 0.062}, "largest_force_left_ev_angstrom": 0.036, "quench_ps": 13.8, "structure_from_learned_potential": {"lattice_angstrom": [[12.219, 0.0, 0.0], [0.0, 12.219, 0.0], [0.0, 0.0, 39.018]], "sites_fractional": [["In", 0.0221, 0.0243, 0.3769], ["In", 0.2238, 0.2045, 0.3936], ["In", 0.9927, 0.4755, 0.3853], ["In", 0.2529, 0.7407, 0.4084], ["In", 0.461, 0.9671, 0.4029], ["In", 0.7561, 0.2885, 0.3897], ["In", 0.5406, 0.528, 0.3928], ["In", 0.7295, 0.7569, 0.3907], ["As", 0.1329, 0.3577, 0.3509], ["As", 0.3769, 0.113, 0.3565], ["As", 0.135, 0.8617, 0.3548], ["As", 0.3703, 0.6275, 0.3584], ["As", 0.6244, 0.3882, 0.3484], ["As", 0.8593, 0.1322, 0.3523], ["As", 0.6035, 0.8815, 0.3547], ["As", 0.8753, 0.6315, 0.3547], ["In", 0.9969, 0.247, 0.3115], ["In", 0.2497, 0.996, 0.3138], ["In", 0.0018, 0.7521, 0.3137], ["In", 0.2542, 0.5022, 0.314], ["In", 0.4963, 0.2477, 0.3141], ["In", 0.7412, 0.9948, 0.3135], ["In", 0.4925, 0.7464, 0.3142], ["In", 0.7571, 0.5085, 0.3119], ["As", 0.125, 0.125, 0.274], ["As", 0.375, 0.375, 0.274], ["As", 0.125, 0.625, 0.274], ["As", 0.375, 0.875, 0.274], ["As", 0.625, 0.125, 0.274], ["As", 0.875, 0.375, 0.274], ["As", 0.625, 0.625, 0.274], ["As", 0.875, 0.875, 0.274], ["In", 0.0, 0.0, 0.2349], ["In", 0.25, 0.25, 0.2349], ["In", 0.0, 0.5, 0.2349], ["In", 0.25, 0.75, 0.2349], ["In", 0.5, 0.0, 0.2349], ["In", 0.75, 0.25, 0.2349], ["In", 0.5, 0.5, 0.2349], ["In", 0.75, 0.75, 0.2349], ["As", 0.125, 0.375, 0.1957], ["As", 0.375, 0.125, 0.1957], ["As", 0.125, 0.875, 0.1957], ["As", 0.375, 0.625, 0.1957], ["As", 0.625, 0.375, 0.1957], ["As", 0.875, 0.125, 0.1957], ["As", 0.625, 0.875, 0.1957], ["As", 0.875, 0.625, 0.1957], ["In", 0.0, 0.25, 0.1566], ["In", 0.25, 0.0, 0.1566], ["In", 0.0, 0.75, 0.1566], ["In", 0.25, 0.5, 0.1566], ["In", 0.5, 0.25, 0.1566], ["In", 0.75, 0.0, 0.1566], ["In", 0.5, 0.75, 0.1566], ["In", 0.75, 0.5, 0.1566], ["As", 0.125, 0.125, 0.1174], ["As", 0.375, 0.375, 0.1174], ["As", 0.125, 0.625, 0.1174], ["As", 0.375, 0.875, 0.1174], ["As", 0.625, 0.125, 0.1174], ["As", 0.875, 0.375, 0.1174], ["As", 0.625, 0.625, 0.1174], ["As", 0.875, 0.875, 0.1174], ["In", 0.0024, 0.0001, 0.0786], ["In", 0.2588, 0.2417, 0.0774], ["In", 0.0014, 0.5016, 0.0776], ["In", 0.2538, 0.7457, 0.0782], ["In", 0.5027, 0.0011, 0.0769], ["In", 0.751, 0.2495, 0.0776], ["In", 0.5011, 0.5012, 0.0774], ["In", 0.7595, 0.7407, 0.0782], ["As", 0.1375, 0.3776, 0.0392], ["As", 0.3766, 0.1154, 0.0344], ["As", 0.1371, 0.8812, 0.0403], ["As", 0.3785, 0.6262, 0.0355], ["As", 0.6379, 0.3853, 0.0369], ["As", 0.8847, 0.1282, 0.0375], ["As", 0.6489, 0.8793, 0.0381], ["As", 0.8955, 0.6368, 0.0361], ["In", 0.0137, 0.2571, 0.0003], ["In", 0.2761, 0.9472, 0.9914], ["In", 0.0338, 0.7737, 0.9921], ["In", 0.265, 0.4826, 0.9957], ["In", 0.4913, 0.2696, 0.0033], ["In", 0.7966, 0.9799, 0.9972], ["In", 0.5214, 0.7561, 0.0021], ["In", 0.7993, 0.4846, 0.9998], ["Sr", 0.2487, 0.8468, 0.6173], ["O", 0.2878, 0.6381, 0.6098], ["Sr", 0.6965, 0.0347, 0.6354], ["Sr", 0.2964, 0.2575, 0.8263], ["O", 0.7449, 0.2589, 0.8925], ["Sr", 0.0663, 0.0066, 0.9436], ["Sr", 0.6275, 0.8426, 0.5759], ["O", 0.0952, 0.112, 0.4155], ["Sr", 0.487, 0.6496, 0.6357], ["Sr", 0.7517, 0.4572, 0.8727], ["O", 0.4188, 0.8682, 0.9764], ["Sr", 0.1413, 0.2448, 0.6262], ["Sr", 0.8011, 0.6414, 0.6167], ["O", 0.0757, 0.1906, 0.5067], ["Sr", 0.335, 0.4824, 0.8834], ["O", 0.5251, 0.0166, 0.8946], ["O", 0.5477, 0.2495, 0.505], ["O", 0.3668, 0.9553, 0.7121], ["O", 0.0727, 0.2044, 0.9544], ["O", 0.3092, 0.6305, 0.4497], ["Sr", 0.2381, 0.568, 0.7759], ["O", 0.0564, 0.995, 0.7401], ["O", 0.5393, 0.7221, 0.6897], ["O", 0.5202, 0.8079, 0.8256], ["Sr", 0.7246, 0.0501, 0.4469], ["O", 0.7505, 0.4654, 0.6433], ["Sr", 0.5967, 0.4702, 0.5564], ["O", 0.2335, 0.0627, 0.623], ["Sr", 0.7282, 0.324, 0.485], ["Sr", 0.5792, 0.2468, 0.7772], ["O", 0.1969, 0.6909, 0.529], ["O", 0.9554, 0.4435, 0.4941], ["O", 0.0761, 0.8835, 0.591], ["O", 0.4891, 0.3011, 0.5871], ["Sr", 0.0681, 0.2054, 0.7458], ["O", 0.5349, 0.4886, 0.8913], ["O", 0.2057, 0.3471, 0.5712], ["O", 0.4522, 0.8407, 0.6111], ["O", 0.4892, 0.7899, 0.5084], ["O", 0.7291, 0.9556, 0.5038], ["Sr", 0.8648, 0.7234, 0.8485], ["Sr", 0.7902, 0.7206, 0.9485], ["Sr", 0.6038, 0.9743, 0.7485], ["Sr", 0.9011, 0.069, 0.521], ["O", 0.7599, 0.5169, 0.9482], ["O", 0.3127, 0.7254, 0.8887], ["Sr", 0.4208, 0.1615, 0.7079], ["Sr", 0.5618, 0.482, 0.9504], ["Sr", 0.266, 0.244, 0.9422], ["Sr", 0.8643, 0.4785, 0.7734], ["O", 0.9102, 0.3336, 0.7282], ["Sr", 0.0016, 0.4925, 0.9372], ["Sr", 0.1052, 0.7352, 0.9057], ["Sr", 0.5849, 0.3154, 0.6501], ["O", 0.1078, 0.928, 0.8904], ["Sr", 0.1927, 0.0109, 0.6867], ["O", 0.7783, 0.8472, 0.6164], ["O", 0.2232, 0.2167, 0.7048], ["O", 0.7306, 0.1195, 0.7664], ["O", 0.0304, 0.5837, 0.7855], ["Sr", 0.2925, 0.8019, 0.4837], ["O", 0.5891, 0.034, 0.5741], ["Sr", 0.5004, 0.0122, 0.8316], ["O", 0.3017, 0.9707, 0.8336], ["Sr", 0.5379, 0.2462, 0.89], ["O", 0.4155, 0.5041, 0.5358], ["O", 0.7162, 0.6172, 0.8358], ["Sr", 0.8481, 0.5437, 0.5324], ["Sr", 0.4994, 0.9139, 0.6685], ["Sr", 0.0817, 0.0218, 0.8386], ["O", 0.7353, 0.5725, 0.7339], ["Sr", 0.0235, 0.7832, 0.5436], ["Sr", 0.0981, 0.6004, 0.4773], ["O", 0.1262, 0.769, 0.4426], ["O", 0.7375, 0.8352, 0.7627], ["O", 0.7756, 0.3548, 0.5541], ["O", 0.6481, 0.6337, 0.4194], ["Sr", 0.279, 0.4592, 0.4204], ["Sr", 0.9661, 0.8559, 0.4581], ["O", 0.5086, 0.1149, 0.6538], ["O", 0.9852, 0.6721, 0.9536], ["O", 0.3331, 0.2825, 0.8865], ["Sr", 0.9624, 0.8617, 0.6397], ["Sr", 0.7647, 0.2081, 0.7102], ["O", 0.6797, 0.9601, 0.6932], ["O", 0.7582, 0.2086, 0.6467], ["Sr", 0.7359, 0.7624, 0.704], ["O", 0.5491, 0.6773, 0.9561], ["O", 0.5205, 0.0379, 0.4465], ["Sr", 0.123, 0.6254, 0.658], ["O", 0.0852, 0.4878, 0.4283], ["Sr", 0.0449, 0.4689, 0.8353], ["Sr", 0.138, 0.0556, 0.5638], ["Sr", 0.0254, 0.3229, 0.543], ["Sr", 0.4192, 0.094, 0.6007], ["O", 0.2029, 0.5992, 0.7136], ["O", 0.1476, 0.8227, 0.6712], ["O", 0.8683, 0.3917, 0.4132], ["O", 0.9163, 0.8887, 0.9732], ["O", 0.587, 0.1952, 0.8344], ["O", 0.865, 0.3805, 0.8263], ["Sr", 0.3939, 0.6908, 0.5559], ["O", 0.341, 0.8766, 0.4253], ["Sr", 0.5551, 0.5131, 0.7152], ["O", 0.4735, 0.4398, 0.4323], ["Sr", 0.2682, 0.4189, 0.6943], ["Sr", 0.509, 0.0042, 0.5107], ["O", 0.0534, 0.9467, 0.5066], ["Sr", 0.5804, 0.6999, 0.8767], ["O", 0.6686, 0.2378, 0.4298], ["Sr", 0.8233, 0.557, 0.45], ["O", 0.9195, 0.6809, 0.6707], ["Sr", 0.3312, 0.7756, 0.8261], ["Sr", 0.7349, 0.9836, 0.8909], ["Sr", 0.3616, 0.2973, 0.5328], ["O", 0.4483, 0.1063, 0.7711], ["Sr", 0.5251, 0.0313, 0.9547], ["Sr", 0.3378, 0.7018, 0.9481], ["O", 0.9017, 0.3658, 0.9791], ["Sr", 0.3593, 0.737, 0.722], ["O", 0.4394, 0.4604, 0.6628], ["O", 0.4403, 0.5954, 0.759], ["Sr", 0.8595, 0.4954, 0.6921], ["O", 0.903, 0.6977, 0.49], ["O", 0.684, 0.534, 0.4954], ["Sr", 0.4878, 0.5714, 0.4789], ["O", 0.6106, 0.6396, 0.5854], ["O", 0.7522, 0.7916, 0.8938], ["O", 0.9805, 0.5863, 0.8804], ["Sr", 0.003, 0.288, 0.4553], ["Sr", 0.1931, 0.081, 0.478], ["Sr", 0.7916, 0.1997, 0.8341], ["O", 0.1675, 0.4328, 0.6439], ["O", 0.1491, 0.1665, 0.8006], ["Sr", 0.7637, 0.2365, 0.9504], ["Sr", 0.2694, 0.0002, 0.7711], ["Sr", 0.6921, 0.7799, 0.4836], ["O", 0.7849, 0.8513, 0.4304], ["O", 0.2721, 0.2622, 0.4408], ["O", 0.9645, 0.6054, 0.5787], ["Sr", 0.8523, 0.3241, 0.6114], ["O", 0.1762, 0.8288, 0.9606], ["O", 0.8796, 0.0106, 0.8362], ["O", 0.323, 0.0772, 0.528], ["O", 0.7285, 0.0358, 0.9522], ["Sr", 0.081, 0.7605, 0.7357], ["Sr", 0.8655, 0.9778, 0.7746], ["Sr", 0.3131, 0.9428, 0.8961], ["O", 0.217, 0.5269, 0.946], ["Sr", 0.6208, 0.6845, 0.7861], ["Sr", 0.6372, 0.2081, 0.5575], ["O", 0.2818, 0.0504, 0.9488], ["O", 0.5624, 0.2345, 0.9561], ["O", 0.2398, 0.7847, 0.7708], ["O", 0.2467, 0.4512, 0.828], ["Sr", 0.1522, 0.5518, 0.5734], ["O", 0.5825, 0.3007, 0.7158], ["Sr", 0.4822, 0.2407, 0.4453], ["O", 0.8503, 0.1742, 0.4752], ["O", 0.3858, 0.3778, 0.9775], ["O", 0.9954, 0.1935, 0.5882], ["Sr", 0.3459, 0.4344, 0.6084]]}, "structure_after_r2scan": {"lattice_angstrom": [[12.219, 0.0, 0.0], [0.0, 12.219, 0.0], [0.0, 0.0, 39.018]], "sites_fractional": [["In", 0.021, 0.024, 0.3779], ["In", 0.2203, 0.2064, 0.3942], ["In", 0.9897, 0.4761, 0.3861], ["In", 0.2489, 0.7401, 0.409], ["In", 0.4554, 0.968, 0.4037], ["In", 0.7517, 0.2897, 0.391], ["In", 0.5358, 0.5244, 0.3926], ["In", 0.7235, 0.7558, 0.391], ["As", 0.129, 0.3585, 0.3508], ["As", 0.374, 0.114, 0.3568], ["As", 0.1348, 0.8631, 0.355], ["As", 0.3673, 0.6272, 0.3584], ["As", 0.623, 0.3877, 0.3482], ["As", 0.857, 0.1314, 0.3535], ["As", 0.5994, 0.8825, 0.3548], ["As", 0.8746, 0.6339, 0.3553], ["In", 0.9943, 0.2449, 0.3121], ["In", 0.2492, 0.9967, 0.314], ["In", 0.0019, 0.7529, 0.314], ["In", 0.2527, 0.5008, 0.3145], ["In", 0.4951, 0.2465, 0.3147], ["In", 0.7404, 0.9938, 0.3143], ["In", 0.4913, 0.7451, 0.3146], ["In", 0.7575, 0.5089, 0.3128], ["As", 0.125, 0.125, 0.274], ["As", 0.375, 0.375, 0.274], ["As", 0.125, 0.625, 0.274], ["As", 0.375, 0.875, 0.274], ["As", 0.625, 0.125, 0.274], ["As", 0.875, 0.375, 0.274], ["As", 0.625, 0.625, 0.274], ["As", 0.875, 0.875, 0.274], ["In", 0.0, 0.0, 0.2349], ["In", 0.25, 0.25, 0.2349], ["In", 0.0, 0.5, 0.2349], ["In", 0.25, 0.75, 0.2349], ["In", 0.5, 0.0, 0.2349], ["In", 0.75, 0.25, 0.2349], ["In", 0.5, 0.5, 0.2349], ["In", 0.75, 0.75, 0.2349], ["As", 0.125, 0.375, 0.1957], ["As", 0.375, 0.125, 0.1957], ["As", 0.125, 0.875, 0.1957], ["As", 0.375, 0.625, 0.1957], ["As", 0.625, 0.375, 0.1957], ["As", 0.875, 0.125, 0.1957], ["As", 0.625, 0.875, 0.1957], ["As", 0.875, 0.625, 0.1957], ["In", 0.0, 0.25, 0.1566], ["In", 0.25, 0.0, 0.1566], ["In", 0.0, 0.75, 0.1566], ["In", 0.25, 0.5, 0.1566], ["In", 0.5, 0.25, 0.1566], ["In", 0.75, 0.0, 0.1566], ["In", 0.5, 0.75, 0.1566], ["In", 0.75, 0.5, 0.1566], ["As", 0.125, 0.125, 0.1174], ["As", 0.375, 0.375, 0.1174], ["As", 0.125, 0.625, 0.1174], ["As", 0.375, 0.875, 0.1174], ["As", 0.625, 0.125, 0.1174], ["As", 0.875, 0.375, 0.1174], ["As", 0.625, 0.625, 0.1174], ["As", 0.875, 0.875, 0.1174], ["In", 0.002, 0.9994, 0.0783], ["In", 0.2576, 0.2419, 0.0772], ["In", 0.9997, 0.5019, 0.0774], ["In", 0.2523, 0.7468, 0.078], ["In", 0.5014, 0.0016, 0.0766], ["In", 0.7501, 0.249, 0.0774], ["In", 0.5005, 0.5008, 0.0774], ["In", 0.7583, 0.7414, 0.0777], ["As", 0.1331, 0.3758, 0.0396], ["As", 0.3691, 0.1105, 0.0349], ["As", 0.1323, 0.8777, 0.0402], ["As", 0.3749, 0.624, 0.0364], ["As", 0.6318, 0.3812, 0.0376], ["As", 0.8791, 0.1232, 0.0377], ["As", 0.6439, 0.8785, 0.0383], ["As", 0.891, 0.6339, 0.0361], ["In", 0.0056, 0.2551, 0.0011], ["In", 0.2674, 0.9423, 0.9903], ["In", 0.0281, 0.7689, 0.9918], ["In", 0.2619, 0.481, 0.9963], ["In", 0.4843, 0.2642, 0.004], ["In", 0.7899, 0.9754, 0.9962], ["In", 0.5139, 0.7553, 0.0025], ["In", 0.7892, 0.4814, 0.0002], ["Sr", 0.2223, 0.8516, 0.6172], ["O", 0.2704, 0.6456, 0.6097], ["Sr", 0.6655, 0.0393, 0.6389], ["Sr", 0.2781, 0.2584, 0.825], ["O", 0.7242, 0.2639, 0.8941], ["Sr", 0.0555, 0.0061, 0.944], ["Sr", 0.5964, 0.8437, 0.5807], ["O", 0.0919, 0.1154, 0.4158], ["Sr", 0.4575, 0.6611, 0.6392], ["Sr", 0.7356, 0.4542, 0.8754], ["O", 0.4114, 0.8655, 0.9765], ["Sr", 0.1293, 0.2551, 0.6259], ["Sr", 0.7747, 0.6417, 0.6195], ["O", 0.0659, 0.1929, 0.5084], ["Sr", 0.3222, 0.4867, 0.8794], ["O", 0.5123, 0.0166, 0.8944], ["O", 0.5439, 0.2383, 0.5081], ["O", 0.3286, 0.9661, 0.7145], ["O", 0.0621, 0.2067, 0.9544], ["O", 0.3047, 0.6331, 0.4499], ["Sr", 0.1747, 0.5883, 0.7794], ["O", 0.027, 0.0047, 0.7379], ["O", 0.5063, 0.7325, 0.6939], ["O", 0.5134, 0.8198, 0.8258], ["Sr", 0.7179, 0.0532, 0.446], ["O", 0.7307, 0.469, 0.6461], ["Sr", 0.5827, 0.4754, 0.5575], ["O", 0.2115, 0.0673, 0.6226], ["Sr", 0.7191, 0.3228, 0.4878], ["Sr", 0.5574, 0.2562, 0.7792], ["O", 0.182, 0.6894, 0.5292], ["O", 0.9441, 0.4464, 0.4944], ["O", 0.0508, 0.8923, 0.5893], ["O", 0.4748, 0.316, 0.5885], ["Sr", 0.0403, 0.2136, 0.7465], ["O", 0.5225, 0.4948, 0.8913], ["O", 0.1917, 0.3589, 0.5718], ["O", 0.426, 0.8587, 0.615], ["O", 0.4791, 0.7906, 0.5102], ["O", 0.7232, 0.9632, 0.5025], ["Sr", 0.8683, 0.6938, 0.8441], ["Sr", 0.7817, 0.7126, 0.9469], ["Sr", 0.5815, 0.9812, 0.7523], ["Sr", 0.8927, 0.0698, 0.5187], ["O", 0.7462, 0.5123, 0.9496], ["O", 0.2955, 0.7219, 0.8864], ["Sr", 0.3953, 0.1719, 0.7098], ["Sr", 0.5492, 0.4805, 0.9502], ["Sr", 0.2562, 0.2441, 0.9421], ["Sr", 0.8216, 0.4853, 0.7805], ["O", 0.8815, 0.3419, 0.7316], ["Sr", 0.9994, 0.4842, 0.9394], ["Sr", 0.0914, 0.7297, 0.9053], ["Sr", 0.5622, 0.3269, 0.6525], ["O", 0.092, 0.9246, 0.8914], ["Sr", 0.1654, 0.0276, 0.685], ["O", 0.7404, 0.8451, 0.6241], ["O", 0.1957, 0.2271, 0.7045], ["O", 0.7073, 0.1262, 0.7687], ["O", 0.9828, 0.5864, 0.7995], ["Sr", 0.2848, 0.804, 0.4846], ["O", 0.574, 0.0371, 0.5751], ["Sr", 0.4794, 0.0192, 0.8327], ["O", 0.2841, 0.9706, 0.8341], ["Sr", 0.5211, 0.2435, 0.8913], ["O", 0.4093, 0.5034, 0.5319], ["O", 0.7059, 0.6036, 0.8306], ["Sr", 0.8374, 0.5472, 0.5331], ["Sr", 0.4659, 0.9239, 0.6731], ["Sr", 0.0635, 0.0185, 0.8395], ["O", 0.7011, 0.5825, 0.7362], ["Sr", 0.011, 0.787, 0.5417], ["Sr", 0.0889, 0.6003, 0.4776], ["O", 0.1186, 0.7658, 0.4417], ["O", 0.7225, 0.8459, 0.7612], ["O", 0.7647, 0.3629, 0.556], ["O", 0.6427, 0.6311, 0.4185], ["Sr", 0.2756, 0.4594, 0.422], ["Sr", 0.9594, 0.8549, 0.4566], ["O", 0.48, 0.1236, 0.655], ["O", 0.9772, 0.6652, 0.9544], ["O", 0.3168, 0.2875, 0.8859], ["Sr", 0.9343, 0.8621, 0.637], ["Sr", 0.738, 0.2167, 0.7122], ["O", 0.6446, 0.9723, 0.6964], ["O", 0.7321, 0.2134, 0.6475], ["Sr", 0.7089, 0.7768, 0.7024], ["O", 0.5432, 0.6756, 0.9574], ["O", 0.5148, 0.04, 0.4467], ["Sr", 0.0904, 0.6323, 0.6607], ["O", 0.082, 0.4837, 0.429], ["Sr", 0.0234, 0.4427, 0.8394], ["Sr", 0.1209, 0.0634, 0.5645], ["Sr", 0.0118, 0.3275, 0.5437], ["Sr", 0.3985, 0.0856, 0.6008], ["O", 0.1673, 0.6069, 0.7165], ["O", 0.1149, 0.8349, 0.6705], ["O", 0.8643, 0.3942, 0.4132], ["O", 0.9113, 0.8845, 0.9738], ["O", 0.5644, 0.2003, 0.8356], ["O", 0.8417, 0.3729, 0.8293], ["Sr", 0.3779, 0.6829, 0.5551], ["O", 0.3356, 0.877, 0.4257], ["Sr", 0.5192, 0.5276, 0.72], ["O", 0.4694, 0.4393, 0.4326], ["Sr", 0.2371, 0.4278, 0.6962], ["Sr", 0.506, 0.0172, 0.5123], ["O", 0.0465, 0.9479, 0.5044], ["Sr", 0.5762, 0.6935, 0.8722], ["O", 0.6605, 0.242, 0.4307], ["Sr", 0.8134, 0.557, 0.4508], ["O", 0.8939, 0.6879, 0.6727], ["Sr", 0.3262, 0.7726, 0.8223], ["Sr", 0.7283, 0.9655, 0.8878], ["Sr", 0.3525, 0.3027, 0.5352], ["O", 0.4216, 0.1192, 0.773], ["Sr", 0.5202, 0.0249, 0.9537], ["Sr", 0.3317, 0.6992, 0.9459], ["O", 0.8907, 0.3613, 0.9806], ["Sr", 0.3256, 0.745, 0.7262], ["O", 0.4112, 0.4718, 0.6666], ["O", 0.4113, 0.6279, 0.7665], ["Sr", 0.8302, 0.5053, 0.6969], ["O", 0.8941, 0.7002, 0.49], ["O", 0.6766, 0.5361, 0.496], ["Sr", 0.4843, 0.5774, 0.478], ["O", 0.5746, 0.6419, 0.5886], ["O", 0.7473, 0.7743, 0.8912], ["O", 0.969, 0.5672, 0.8838], ["Sr", 0.9967, 0.2912, 0.4558], ["Sr", 0.1862, 0.0851, 0.4797], ["Sr", 0.7666, 0.1972, 0.8359], ["O", 0.1443, 0.4455, 0.6439], ["O", 0.1247, 0.1667, 0.8013], ["Sr", 0.7546, 0.2306, 0.9504], ["Sr", 0.2431, 0.0093, 0.7723], ["Sr", 0.6843, 0.7864, 0.4852], ["O", 0.7753, 0.8509, 0.4308], ["O", 0.2686, 0.2625, 0.4413], ["O", 0.9417, 0.6204, 0.581], ["Sr", 0.8367, 0.3293, 0.6148], ["O", 0.1693, 0.8224, 0.9603], ["O", 0.8602, 0.0129, 0.8383], ["O", 0.3127, 0.0842, 0.5305], ["O", 0.7243, 0.0275, 0.9505], ["Sr", 0.0501, 0.8019, 0.73], ["Sr", 0.8454, 0.9867, 0.7758], ["Sr", 0.2968, 0.937, 0.8951], ["O", 0.2141, 0.5255, 0.9471], ["Sr", 0.6075, 0.6971, 0.7843], ["Sr", 0.6259, 0.2152, 0.5637], ["O", 0.2672, 0.0478, 0.9487], ["O", 0.5543, 0.2258, 0.9575], ["O", 0.1978, 0.7979, 0.7729], ["O", 0.2219, 0.4503, 0.826], ["Sr", 0.1289, 0.5575, 0.5768], ["O", 0.5552, 0.3105, 0.718], ["Sr", 0.4762, 0.2416, 0.4477], ["O", 0.8442, 0.1788, 0.4737], ["O", 0.3796, 0.373, 0.9786], ["O", 0.9825, 0.2039, 0.5899], ["Sr", 0.328, 0.4434, 0.6112]]}, "definitions": "The barrier for holes is the channel's valence edge less the insulator's, and that for electrons is the insulator's conduction edge less the channel's. By our own rule, the glass's valence edge passes over one filled level for every 20 anions, which in oxides usually puts it 0.2 to 0.7 eV under the highest, and with nitrogen can put it further. Its conduction edge passes over up to as many empty levels that are spread over fewer than ten atoms.", "run_times": ["r²SCAN and HSE06 on the channel's crystal in our DFT code (8 atoms): 52 s on 16 vCPUs (AMD EPYC).", "melt, quench and vibrations of the glass with PET-MAD, 6 runs (100 atoms): 852 to 1,405 s each on 4 vCPUs (AMD EPYC, Intel Xeon).", "r²SCAN relaxation of the glass in our DFT code, 6 runs (100 atoms): 129 to 1,080 s each on 16 vCPUs (AMD EPYC, Intel Xeon).", "levels of the glass in our DFT code, once with HSE06 and twice with dielectric-dependent PBE0, 6 runs (100 atoms): 289 to 394 s each on 16 vCPUs (AMD EPYC, Intel Xeon).", "melt and quench of the insulator on the channel with PET-MAD, 10 runs (250 atoms): 715 to 1,162 s each on 16 vCPUs (AMD EPYC, Intel Xeon).", "r²SCAN relaxation of the stack in our DFT code, 10 runs (250 atoms): 519 to 1,511 s each on 16 vCPUs (Intel Xeon)."]}